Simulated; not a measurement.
{"formula": "Li6CoFe(CO3)2(PO4)2", "space_group": "Pm", "property": "relaxed structure and formation energy", "method": {"name": "r²SCAN+U (U = 2.3 eV on Co and 2.5 eV on Fe)", "program": "dft", "known_error": "On oxides and halides with a U in our tests, it missed measured formation enthalpies by 0.03 eV per atom and volumes by 1% on average. Its competing phases and elements may have used any of our builds. Put on one zero, their energies agreed within 0.13 meV per atom in nine of ten, but about one magnetic run in fifty ended in another state."}, "notes": ["A learned potential took the relaxation's first steps, and DFT finished it. No distortion of lower symmetry was looked for, except any that an order of spins or orbitals brings, so the crystal may be unstable against one.", "The hull is built from a list of measured and predicted phases of these elements, in the same method. Most of those were relaxed by a learned potential and then loosely by DFT, which in a few left the potential's cell as it was.", "The energies of the metals with a U, and of O₂, F₂ and Cl₂, each have a shift that is fitted to measured formation enthalpies.", "A label such as Li1 counts that element's sites, in the structure's order.", "Its gap is called direct or indirect in the zone of the magnetic cell, which is twice as large as the crystal's primitive cell and folds its bands.", "In our tests on oxides, the gap in r²SCAN with a U missed measured ones by 0.5 eV on average, and was about as often too wide as too narrow.", "r²SCAN+U can choose the wrong magnetic order, or give one to a crystal that really has none."], "caution": "Some of these results are doubtful; see the notes after them.", "values": {"formation_energy_eV_per_atom": -2.189, "energy_above_hull_meV_per_atom": 52, "band_gap_eV": 2.57, "gap_is_direct": true, "least_direct_gap_eV": 2.57, "density_g_per_cm3": 2.94, "volume_Å3_per_atom": 10.12, "magnetic_order": "antiferromagnetic", "kind_of_order_is_decided_in_this_method": true, "net_moment_μB_per_formula_unit": 0.0, "dimensions_of_bonding": 3, "is_polar": true, "nearest_neighbours_Å": {"C–O": 1.28, "P–O": 1.52, "Li–O": 1.86, "Co–O": 2.01, "Fe–O": 2.01}, "neighbours": {"Li1 and Li2": "4 O at 1.86 to 2.10 Å [LiO₄, with angles of 69 to 132°; 1 more O at 2.77 to 2.81 Å]", "Li3 and Li4": "5 O at 2.10 to 2.21 Å", "Co": "6 O at 2.01 to 2.26 Å [CoO₆ octahedron, uneven bonds, angles 60 to 109°]", "Fe": "6 O at 2.01 to 2.29 Å [FeO₆ octahedron, uneven bonds, angles 59 to 110°]", "C1 and C2": "3 O at 1.28 to 1.30 Å", "P1 and P2": "4 O at 1.52 to 1.55 Å", "O1, O4 and O12": "1 P at 1.52 to 1.55 Å, 1 Co at 2.01 to 2.13 Å and 2 Li at 2.09 to 2.21 Å", "O2": "1 C at 1.28 Å, 1 Li at 1.87 Å and 1 Co at 2.26 Å", "O3 and O10": "1 C at 1.28 to 1.29 Å and 3 Li at 1.96 to 2.14 Å", "O5": "1 C at 1.30 Å, 1 Co at 2.15 Å and 2 Li at 2.16 Å", "O6": "1 C at 1.28 Å, 1 Li at 1.86 Å and 1 Fe at 2.29 Å", "O7, O9 and O11": "1 P at 1.52 to 1.55 Å, 2 Li at 2.10 to 2.16 Å and 1 Fe at 2.01 to 2.16 Å", "O8": "1 C at 1.30 Å, 2 Li at 2.13 Å and 1 Fe at 2.22 Å"}, "shortest_distances_of_other_pairs_Å": {"Li–Fe": 2.91, "Li–Co": 2.92, "Li–Li": 2.95}, "lowest_mixture_of_other_formulas": [{"formula": "Li3PO4", "space_group": "Pmn2_1", "share_of_atoms": 0.615, "formation_energy_eV_per_atom": -2.662, "structure_is_from": "the Materials Project"}, {"formula": "CoCO3", "space_group": "R-3c", "share_of_atoms": 0.192, "formation_energy_eV_per_atom": -1.523, "structure_is_from": "the Materials Project"}, {"formula": "FeCO3", "space_group": "C2/c", "share_of_atoms": 0.192, "formation_energy_eV_per_atom": -1.61, "structure_is_from": "the Materials Project"}], "energy_above_that_mixture_meV_per_atom": 52}, "structure": {"cell": {"a": 4.942, "b": 6.345, "c": 8.45, "beta": 96.78}, "sites": [["Li", "1a", 0, 0, 0], ["Li", "1b", 0.3967, 0.5, 0.2072], ["Li", "2c", 0.4693, 0.2377, 0.8309], ["Li", "2c", 0.9312, 0.2672, 0.3762], ["Co", "1a", 0.4147, 0, 0.4336], ["Fe", "1b", 0.9855, 0.5, 0.7718], ["C", "1a", 0.5307, 0, 0.1437], ["C", "1b", 0.8637, 0.5, 0.0663], ["P", "1a", 0.9333, 0, 0.6932], ["P", "1b", 0.4657, 0.5, 0.5112], ["O", "1a", 0.0384, 0, 0.5313], ["O", "1a", 0.2809, 0, 0.1689], ["O", "1a", 0.6026, 0, 0.0025], ["O", "1a", 0.618, 0, 0.6705], ["O", "1a", 0.7124, 0, 0.268], ["O", "1b", 0.1133, 0.5, 0.0407], ["O", "1b", 0.3678, 0.5, 0.6753], ["O", "1b", 0.6794, 0.5, 0.9434], ["O", "1b", 0.7814, 0.5, 0.5311], ["O", "1b", 0.7941, 0.5, 0.208], ["O", "2c", 0.0403, 0.1881, 0.7996], ["O", "2c", 0.356, 0.3117, 0.4062]], "relaxed_in": "r²SCAN+U (U = 2.3 eV on Co and 2.5 eV on Fe)", "before_relaxation": {"source": "a calculated one from the Alexandria database", "space_group": "Pm", "cell": {"a": 5.02, "b": 6.434, "c": 8.525, "beta": 96.33}, "sites": [["Li", "1a", 0, 0, 0], ["Li", "1b", 0.4037, 0.5, 0.2095], ["Li", "2c", 0.4753, 0.2359, 0.8322], ["Li", "2c", 0.9335, 0.2666, 0.3786], ["Co", "1a", 0.4108, 0, 0.4378], ["Fe", "1b", 0.9924, 0.5, 0.7724], ["C", "1a", 0.5283, 0, 0.1462], ["C", "1b", 0.8723, 0.5, 0.0672], ["P", "1a", 0.9374, 0, 0.6926], ["P", "1b", 0.4741, 0.5, 0.5151], ["O", "1a", 0.0405, 0, 0.5294], ["O", "1a", 0.2788, 0, 0.1706], ["O", "1a", 0.6022, 0, 0.005], ["O", "1a", 0.6247, 0, 0.6716], ["O", "1a", 0.7075, 0, 0.2704], ["O", "1b", 0.1208, 0.5, 0.0407], ["O", "1b", 0.3759, 0.5, 0.6795], ["O", "1b", 0.6896, 0.5, 0.9448], ["O", "1b", 0.7872, 0.5, 0.5338], ["O", "1b", 0.8024, 0.5, 0.2091], ["O", "2c", 0.0443, 0.1871, 0.798], ["O", "2c", 0.3641, 0.312, 0.4116]]}}, "notes_on_the_results": {"notes": ["Through its 4 to 5 O, each Li shares edges with 0 to 2 Li, 0 to 1 Co, 0 to 1 Fe and 0 to 1 P, and corners with 2 to 4 Li (Li–O–Li 100 to 104°), 1 to 2 Co, 1 to 2 Fe, 2 C and 0 to 3 P. Through its 6 O, Co shares edges with 2 Li and 1 C, and corners with 7 Li and 4 P. Through its 6 O, Fe shares edges with 2 Li and 1 C, and corners with 7 Li and 4 P. Through its 3 O, C1 shares an edge with 1 Co, and corners with 6 Li. Through its 3 O, C2 shares an edge with 1 Fe, and corners with 6 Li. Through its 4 O, each P shares an edge with 1 Li, and corners with 6 Li, 2 Co and 2 Fe.", "The formation energy is relative to bcc Li, Co's fitted energy, Fe's fitted energy, graphite, black P (measured enthalpies usually start from red P or else from white P, which lies higher) and O₂'s fitted energy.", "No other structure of this formula was found to lie lower.", "Occupations of the d shells' natural orbitals, out of 1 for each spin, with U = 2.3 eV on Co and 2.5 eV on Fe: Co, majority 1.00 × 4, 0.99 and minority 1.00, 0.99, 0.12, 0.10, 0.03; Fe, majority 1.00 × 4, 0.99 and minority 0.99, 0.12, 0.07, 0.03 × 2.", "The electrons with a U may settle in several states, and this is the lowest that a search found in this cell."]}, "run_times": {"relaxation_and_ground_state": ["The learned potential PET-OMat, first guess at the structure, which DFT may not use (26 atoms): 11 s on 4 vCPUs (Intel Xeon).", "r²SCAN+U single point, 6 runs (26 atoms, 36 k-points): from 27 s (light settings) to 69 s (spin-polarised) on 4 vCPUs (Intel Xeon), summing to 4.7 min.", "r²SCAN+U single point, 17 runs (spin-polarised): from 19 s (52 atoms, 18 k-points, light settings) to 3.2 min (52 atoms, 72 k-points) on 16 vCPUs (Intel Xeon), summing to 12 min.", "r²SCAN+U search for the lowest filling of the orbitals (26 atoms, 12 k-points, spin-polarised, light settings): 89 s on 4 vCPUs (Intel Xeon).", "r²SCAN+U search for the lowest filling of the orbitals (52 atoms, 9 k-points, spin-polarised, light settings): 28 s on 16 vCPUs (Intel Xeon).", "r²SCAN+U relaxation (26 atoms, 36 k-points, spin-polarised, 7 steps): 36 s on 16 vCPUs (Intel Xeon).", "r²SCAN+U single point with band energies, 2 runs (52 atoms, 72 k-points, spin-polarised): 2.0 min (bands at 24 k-points) and 3.5 min (bands at 81 k-points) on 16 vCPUs (Intel Xeon).", "Together these used 5.3 vCPU-hours."]}}